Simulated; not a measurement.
{"formula": "Rb5UO6", "space_group": "C2/m", "property": "Bader charges", "method": {"name": "r²SCAN, with Bader's analysis of the density", "program": "our DFT code", "known_error": "In our tests on over 100 crystals, our DFT code's and VASP's mean charges of an element differed by 0.01 e in the median, and by about 0.3 e at most, in perchlorates, where our DFT code's match a calculation with all the electrons."}, "notes": ["A Bader charge is not an oxidation state: in a salt it's usually smaller, and in an alloy it also counts how the atoms share the space.", "Our own script averages the atoms' charges, and gives any maximum of the density on a bond between two like atoms of a non-metal or metalloid to those atoms.", "The values leave out spin–orbit coupling.", "The remaining notes are on the crystal's structure and ground state.", "By the formula's charges, its anions' p bands have holes, which r²SCAN tends to spread too far. A real crystal would probably trap those, on single anions or between two, and so have a wider gap.", "r²SCAN can choose the wrong magnetic order, or give one to a crystal that really has none."], "caution": "The crystal's structure or ground state is in some doubt; see the notes after the results.", "structure": {"cell": {"a": 6.788, "b": 11.608, "c": 6.719, "beta": 109.93}, "sites": [["Rb", "2a", 0, 0, 0], ["Rb", "4g", 0, 0.3302, 0], ["Rb", "4h", 0, 0.1658, 0.5], ["U", "2d", 0, 0.5, 0.5], ["O", "4i", 0.3236, 0, 0.6968], ["O", "8j", 0.1886, 0.3764, 0.6974]], "relaxed_in": "r²SCAN", "starting_structure": "a calculated one from the Alexandria database"}, "values": {"mean_charges_e": {"Rb": 0.83, "U": 2.91, "O": -1.18}, "mean_basin_volumes_Å3": {"Rb": 26.4, "U": 14.2, "O": 17.1}}, "ground_state": {"method": "r²SCAN", "program": "our DFT code", "energy_above_hull_meV_per_atom": 39, "magnetic_order": "ferromagnetic", "kind_of_order_is_decided_in_this_method": false}, "notes_on_the_results": {"notes": ["The remaining notes are on the crystal's structure and ground state.", "The magnetic order is undecided, since a rougher run with opposed spins, which are slight within the atomic spheres, ended near or below parallel spins and wasn't followed up."]}, "run_times": {"this_property": ["Our DFT code, r²SCAN single point with Bader charges (12 atoms, 180 k-points, spin-polarised): 12 s on 16 vCPUs (AMD EPYC)."]}}